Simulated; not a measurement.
{"material": "amorphous Hf₄₆Zr₃₅Si₁₉ oxide", "family": "amorphous high-κ oxides", "design": {"base": "Hf", "second": "Si", "second_percent": 19, "third": "Zr", "third_percent": 35, "fourth": null, "fourth_percent": 0, "nitrogen": 0}, "nominal_atomic_percent": {"Hf": 15.33, "O": 66.67, "Si": 6.33, "Zr": 11.67}, "method": "One cell of this glass, which learned potentials quenched from the melt and DFT then relaxed. One cell's values scatter about the glass's. Springs kept the hot anions from pairing. So fast a quench leaves more disorder than a real glass has, and the composition may really crystallise or unmix. VASP then calculated the cells in r²SCAN+rVV10 at one k-point, without spin. A cell counts as relaxed if no force is over 0.15 eV/Å. A learned potential proposes how the ions follow a strain or a field, and directions in which it slides are pinned. That can leave one cell's modulus a fifth too high. The moduli are Voigt's averages, an upper bound. Neighbours are counted within 1.32 times the cation's usual distance to its three nearest anions, and their means are over the cations. The mean bond length averages each kind of bond's median. The formation energy is from the elements' crystals and molecules, whose runs had their own cutoff and k-meshes, with no correction. The electrons' responses are plain r²SCAN's. The spectrum is of independent electrons on a finer mesh, with the empty bands raised by HSE06's shift. Tauc's line is fitted where α is 30,000 to 200,000 per cm, and no gap is given where it ends well below the cells' lowest transitions. The index is at 633 nm, from ε∞ in a finite field, with that spectrum's dispersion.", "check_against_measurements": {"summary": "Against measurements on dense films and bulk glasses of oxides and oxynitrides, this method's mean error, and its root-mean-square error in a change, were: density 1% low and 5% (45 cases); Young's modulus 18% low and 21% (29 cases); index 1% high and 3% (34 cases); dielectric constant κ 3% low and 37% (76 cases); Tauc gap 13% low and 23% (31 cases, and 1 with no value). Over amorphous materials of all sorts, they were 1% high and 2% for 50 bond lengths, and 1% high and 13% for 53 coordination numbers. No formation energy or thermal conductivity was compared.", "properties": {"density": {"bar": "met", "least_change_taken_as_resolved": "12%"}, "Young's modulus": {"bar": "missed, with an error in a change of 21% (23% among films), against a bar of 11% and 64% for predicting no change", "least_change_taken_as_resolved": "26%"}, "refractive index": {"bar": "missed, with an error in a change of 4.1% among films, against a bar of 3.5% and 19% for predicting no change", "least_change_taken_as_resolved": "7%"}, "dielectric constant κ": {"bar": "missed, with an error in a change of 37% (45% among films), against a bar of 15% and 90% for predicting no change", "least_change_taken_as_resolved": "57%"}, "Tauc gap": {"bar": "missed, with an error in a change of 23%, against a bar of 9% and 39% for predicting no change", "least_change_taken_as_resolved": "26%"}, "mean bond length": {"bar": "missed, with an error in a change of 2.7% among films, against a bar of 2% and 22% for predicting no change", "least_change_taken_as_resolved": "4%"}, "mean coordination number": {"bar": "missed, with an error in a change of 13% (15% among films), against a bar of 10% and 69% for predicting no change", "least_change_taken_as_resolved": "17%"}}}, "known_limit": "In the comparison with measurements, five of nine films with much La or Zr had a calculated κ of 1.6 to 1.8 times the measured one, though two of LaLuO₃ had a third too little. So a rise in κ that comes from adding either may not be real.", "atoms_in_the_cell": {"Hf": 15, "O": 66, "Si": 6, "Zr": 12}, "density_g_per_cm3": 6.601, "youngs_modulus_gpa": 129.394, "mean_coordination": 5.97, "mean_bond_length_angstrom": 2.062, "formation_energy_ev_per_atom": -3.53, "static_dielectric_constant": 15.649, "refractive_index": 2.017, "tauc_gap_ev": 5.391, "bulk_modulus_gpa": 120.381, "shear_modulus_gpa": 48.981, "electronic_dielectric_constant": 3.95, "hse06_gap_between_levels_at_gamma_ev": 5.273, "failures": [], "structure_from_the_learned_potential": {"cubic_cell_side_angstrom": 10.777, "positions_angstrom": {"Hf": [[6.095, 1.462, 8.377], [5.421, 8.683, 3.048], [5.839, 6.328, 6.162], [3.561, 10.144, 10.428], [10.446, 10.681, 5.193], [8.451, 6.14, 10.561], [7.589, 2.947, 0.176], [2.604, 0.736, 7.756], [2.744, 7.942, 5.641], [2.859, 3.636, 5.989], [7.627, 5.915, 3.009], [9.616, 3.03, 4.818], [9.017, 8.869, 2.285], [4.069, 5.457, 3.551], [9.418, 3.234, 8.293]], "O": [[2.01, 9.96, 0.806], [0.241, 1.606, 4.299], [10.518, 6.055, 10.488], [5.941, 3.333, 9.59], [6.348, 10.614, 2.494], [8.072, 1.831, 8.753], [10.559, 7.884, 3.283], [4.412, 0.382, 8.7], [6.766, 7.876, 7.178], [2.035, 9.612, 8.623], [7.884, 2.414, 3.811], [2.968, 1.59, 5.854], [9.065, 1.531, 0.45], [8.819, 6.832, 1.666], [3.51, 9.769, 3.474], [4.269, 0.652, 1.008], [10.351, 10.398, 9.527], [7.521, 6.461, 5.125], [6.525, 6.826, 10.538], [3.951, 5.031, 8.398], [10.526, 8.515, 7.725], [8.957, 1.282, 5.829], [4.956, 2.875, 7.35], [6.042, 4.432, 3.63], [1.967, 6.94, 7.177], [4.603, 7.333, 4.44], [0.412, 4.507, 8.196], [8.271, 9.182, 0.471], [8.783, 9.52, 5.947], [0.575, 5.023, 2.323], [4.496, 8.678, 9.221], [4.365, 7.583, 6.933], [5.44, 6.521, 2.188], [1.286, 9.33, 4.874], [10.639, 10.071, 1.778], [3.368, 3.428, 4.038], [7.311, 8.069, 3.162], [7.674, 4.616, 1.282], [3.576, 9.94, 6.457], [0.592, 0.221, 7.132], [1.291, 2.0, 1.684], [10.288, 6.524, 6.021], [2.137, 7.463, 1.878], [2.211, 6.44, 4.37], [6.573, 0.985, 10.711], [2.231, 2.816, 7.872], [5.819, 9.698, 4.862], [5.572, 1.737, 4.295], [8.937, 10.411, 3.685], [4.233, 5.078, 5.653], [0.149, 2.394, 9.448], [6.058, 0.544, 6.578], [6.953, 10.214, 8.678], [3.032, 4.779, 2.004], [0.962, 4.036, 4.961], [9.196, 4.859, 3.831], [3.891, 6.41, 10.751], [2.225, 0.98, 9.814], [4.858, 8.683, 1.023], [9.112, 3.829, 6.501], [6.149, 2.425, 1.851], [6.423, 5.088, 7.593], [8.913, 6.765, 8.558], [2.013, 4.18, 10.327], [8.536, 4.263, 9.703], [1.712, 7.145, 9.706]], "Si": [[5.303, 4.167, 8.301], [5.787, 0.844, 1.374], [1.349, 3.458, 9.1], [5.197, 7.1, 0.613], [6.369, 2.858, 3.442], [0.458, 9.815, 8.293]], "Zr": [[8.347, 10.673, 10.053], [8.721, 7.669, 6.615], [0.145, 6.076, 4.163], [4.208, 0.282, 4.865], [7.427, 0.342, 4.815], [0.194, 6.555, 8.456], [1.51, 9.1, 2.623], [5.469, 9.377, 7.501], [1.694, 5.895, 0.678], [1.669, 3.445, 2.906], [0.609, 0.783, 0.355], [3.451, 6.962, 8.751]]}}, "structure_relaxed_by_dft": {"cubic_cell_side_angstrom": 10.792, "positions_angstrom": {"Hf": [[6.157, 1.427, 8.399], [5.383, 8.701, 3.019], [5.919, 6.442, 6.167], [3.556, 10.135, 10.445], [10.503, 10.738, 5.166], [8.503, 6.134, 10.588], [7.65, 2.937, 0.17], [2.595, 0.692, 7.788], [2.723, 7.943, 5.662], [3.434, 3.559, 6.332], [7.525, 5.951, 2.956], [9.504, 3.08, 4.817], [9.047, 8.872, 2.276], [3.935, 5.504, 3.622], [9.443, 3.227, 8.271]], "O": [[2.019, 9.962, 0.822], [0.218, 1.642, 4.259], [10.559, 6.036, 10.505], [5.972, 3.32, 9.595], [6.333, 10.626, 2.481], [8.111, 1.828, 8.794], [10.6, 7.915, 3.229], [4.437, 0.385, 8.703], [6.815, 7.995, 7.174], [2.036, 9.595, 8.656], [7.726, 2.339, 3.935], [3.179, 1.574, 5.998], [9.111, 1.51, 0.462], [8.836, 6.83, 1.682], [3.514, 9.78, 3.444], [4.292, 0.66, 0.948], [10.374, 10.408, 9.529], [7.552, 6.562, 5.087], [6.574, 6.837, 10.597], [3.947, 4.912, 8.266], [10.559, 8.508, 7.732], [9.016, 1.282, 5.865], [5.206, 2.98, 7.271], [5.988, 4.442, 3.544], [1.979, 6.924, 7.217], [4.547, 7.396, 4.456], [0.408, 4.485, 8.186], [8.322, 9.161, 0.436], [8.83, 9.574, 5.947], [0.536, 5.031, 2.273], [4.473, 8.659, 9.23], [4.372, 7.58, 6.956], [5.377, 6.559, 2.201], [1.305, 9.356, 4.861], [10.658, 10.081, 1.762], [3.123, 3.636, 4.334], [7.285, 8.112, 3.098], [7.688, 4.633, 1.23], [3.553, 9.903, 6.477], [0.616, 0.197, 7.128], [1.295, 2.022, 1.687], [10.28, 6.553, 6.005], [2.254, 7.424, 1.891], [2.141, 6.434, 4.426], [6.613, 0.983, 10.708], [2.281, 2.8, 7.912], [5.835, 9.709, 4.847], [5.282, 1.83, 4.166], [8.974, 10.42, 3.683], [4.489, 5.127, 5.642], [0.166, 2.379, 9.454], [6.056, 0.556, 6.568], [6.962, 10.255, 8.686], [2.991, 4.689, 2.076], [0.515, 4.104, 4.758], [9.021, 4.857, 3.775], [3.969, 6.319, 10.706], [2.239, 0.954, 9.829], [4.839, 8.68, 0.98], [8.982, 3.86, 6.521], [6.203, 2.421, 1.813], [6.464, 5.305, 7.742], [8.956, 6.794, 8.595], [2.052, 4.202, 10.297], [8.58, 4.252, 9.695], [1.749, 7.131, 9.745]], "Si": [[5.437, 4.247, 8.356], [5.803, 0.851, 1.352], [1.356, 3.449, 9.109], [5.209, 7.09, 0.605], [6.272, 2.859, 3.42], [0.463, 9.814, 8.304]], "Zr": [[8.384, 10.669, 10.063], [8.778, 7.722, 6.652], [0.01, 6.024, 4.128], [4.238, 0.239, 4.865], [7.495, 0.277, 4.863], [0.221, 6.539, 8.49], [1.527, 9.063, 2.61], [5.431, 9.394, 7.535], [1.729, 5.838, 0.721], [1.543, 3.424, 3.039], [0.615, 0.793, 0.384], [3.462, 6.919, 8.758]]}}, "run_times": ["melt and quench on the learned potential PET-MAD-S 1.6 (with VASP's single points, to correct its pressure), 6 runs (99 to 102 atoms): 3,474 to 5,646 s each on 4 vCPUs (Intel Xeon).", "r²SCAN+rVV10 relaxation in VASP, 6 runs (99 to 102 atoms): 346 to 2,097 s each on 16 vCPUs (AMD EPYC).", "r²SCAN response to a field in VASP, 4 runs (99 to 102 atoms): 1,687 to 2,616 s each on 16 vCPUs (AMD EPYC).", "r²SCAN+rVV10 force constants in VASP, 4 runs (99 to 102 atoms): 596 to 861 s each on 16 vCPUs (AMD EPYC, Intel Xeon).", "r²SCAN+rVV10 elastic constants in VASP, 6 runs (99 to 102 atoms): 692 to 1,069 s each on 16 vCPUs (AMD EPYC, Intel Xeon).", "HSE06 levels in VASP, 4 runs (99 to 102 atoms): 218 to 275 s each on 16 vCPUs (AMD EPYC).", "r²SCAN optical spectrum in VASP, 4 runs (99 to 102 atoms): 406 to 1,199 s each on 16 vCPUs (AMD EPYC, Intel Xeon)."]}